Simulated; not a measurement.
{"formula": "PbTcCl6", "space_group": "C2/m", "property": "refractive index and optical absorption", "method": {"name": "r²SCAN+rVV10 by independent particles, moved to HSE06's gap, without excitons, local fields, phonons or spin–orbit coupling", "program": "dft", "known_error": "We have no test on magnets, and in our tests on 54 other crystals with direct gaps over 1.2 eV, it missed the refractive index measured below the gap by 3% on average."}, "notes": ["Spin–orbit coupling, which is left out, may change the gap and this spectrum.", "The onsets share the error of HSE06's gap. In our one test on a magnet of a 4d or 5d metal HSE06's gap was about 2 eV wider than the measured one, and in 44 magnetic insulators of 3d metals it missed by 0.7 eV on average.", "The remaining notes are on the crystal's structure and ground state.", "Without a U, the gap in r²SCAN+rVV10 of a compound with moments on an open d shell can be several times too narrow.", "r²SCAN+rVV10 can choose the wrong magnetic order, or give one to a crystal that really has none."], "structure": {"cell": {"a": 7.887, "b": 9.045, "c": 7.314, "beta": 120.19}, "sites": [["Pb", "2a", 0, 0, 0], ["Tc", "2c", 0, 0, 0.5], ["Cl", "4i", 0.2775, 0, 0.4608], ["Cl", "8j", 0.1389, 0.182, 0.7675]], "relaxed_in": "r²SCAN+rVV10", "starting_structure": "a calculated one from the Alexandria database"}, "values": {"refractive_index_at_long_wavelengths": 2.08, "electronic_permittivity": 4.33, "refractive_index_at_589_nm": 2.2, "refractive_index_at_589_nm_by_polarisation": {"nearly perpendicular to the bc plane": 2.09, "along b": 2.1, "at 3° from c": 2.4}, "birefringence_at_long_wavelengths": 0.232, "birefringence_at_589_nm": 0.304, "abbe_number": 9.3, "onset_of_direct_absorption_at_1_per_μm_eV": 2.89, "onset_above_band_gap_eV": 0.07, "onset_of_direct_absorption_at_10_per_μm_eV": 2.95, "direct_absorption_at_589_nm_per_μm": 0, "efficiency_of_an_ideal_solar_cell_0.5_μm_thick_by_direct_absorption_percent": 5.7}, "ground_state": {"method": "r²SCAN+rVV10", "program": "dft", "energy_above_hull_meV_per_atom": 46, "magnetic_order": "antiferromagnetic"}, "notes_on_the_results": {"notes": ["Every transition is moved up by 0.98 eV, which makes the least direct gap 2.89 eV, as in HSE06. The band gap in HSE06 is 2.82 eV, and without phonons nothing is absorbed between the two.", "The transition across r²SCAN+rVV10's least direct gap is weak: its Kane energy 2|p|²/m is 0.16 eV, as a mean over polarisations. The first transition at that point whose mean Kane energy is 1 eV or more lies 1.99 eV higher. But absorption is strong just above that gap, so the transition across the least direct gap doesn't describe the edge.", "Some polarisation reaches 1 per μm at 2.89 eV, and at 3.00 eV all of them do, a spread of 0.11 eV. The first polarisation lies at 5° from c and the last nearly perpendicular to the bc plane, 88° apart.", "Up to 10 eV, the mean ε₂, smoothed by 0.1 eV, has peaks of 1.8 at 3.1 eV, 6.3 at 6.5 eV and 1.7 at 9.1 eV.", "Sunlight (AM1.5G) offers 2.9 mA/cm² above the band gap of 2.82 eV, of which a film 500 nm thick on a mirror, with no reflection at its front, absorbs 2.5 by direct transitions. With only the radiative loss of a perfect absorber with that gap, a film's efficiency would be 5.7%.", "In a magnet one shift for all transitions is crude, and those within an ion's own shell, which colour many such crystals, are missing. Local fields would lower the index and the absorption most for light polarised perpendicular to its chains. With Pb, spin–orbit coupling could lower the edge by anything from almost nothing to about 1.2 eV, and no value from this spectrum is corrected for that. If p, d or f levels of Pb form a band edge, spin–orbit coupling mixes them, which can brighten a weak or forbidden transition, though not one that parity forbids, and can shrink the spread between polarisations."]}, "run_times": {"this_property": ["HSE06 single point with band energies (16 atoms, 18 k-points, bands at 6 k-points, spin-polarised): 94 s on 16 vCPUs (Intel Xeon).", "r²SCAN+rVV10 single point with independent-particle optics (16 atoms, 90 k-points, 161 bands, k·p interpolation between the k-points, spin-polarised): 88 s on 16 vCPUs (Intel Xeon).", "r²SCAN+rVV10 single point with independent-particle optics (16 atoms, 90 k-points, 1 k-point for the optics, 40 empty bands, spin-polarised): 62 s on 16 vCPUs (Intel Xeon).", "Together these used 65 vCPU-minutes."]}}